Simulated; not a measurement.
{"formula": "TiNb2Pd", "space_group": "F-43m", "property": "relaxed structure and formation energy", "method": {"name": "r²SCAN", "program": "dft", "known_error": "On alloys and other crystals with few anions or none in our tests, it missed measured formation enthalpies by 0.05 eV per atom and volumes by 1.5% on average. Its competing phases and elements may have used any of our builds. Put on one zero, their energies agreed within 0.13 meV per atom in nine of ten, but about one magnetic run in fifty ended in another state."}, "notes": ["A learned potential took the relaxation's first steps, and DFT finished it. No distortion of lower symmetry was looked for, except any that an order of spins or orbitals brings, so the crystal may be unstable against one.", "The hull is built from a list of measured and predicted phases of these elements, in the same method. Most of those were relaxed by a learned potential and then loosely by DFT, which in a few left the potential's cell as it was.", "In our tests the cohesive energies of 22 transition metals missed by 0.4 eV per atom on average, and a compound carries its elements' errors in proportion.", "The states at the Fermi level are averaged over about 0.1 eV.", "A label such as Nb1 counts that element's sites, in the structure's order.", "The formation energy is relative to ω-Ti (lower in r²SCAN than its usual form), bcc Nb and fcc Pd (ferromagnetic in r²SCAN, unlike the real metal; the moments lower that metal by about 10 meV per Pd atom).", "Our list of phases has no other structure of this formula, so none was compared."], "values": {"formation_energy_eV_per_atom": -0.169, "energy_above_hull_meV_per_atom": 112, "cohesive_energy_eV_per_atom": 5.58, "band_gap_eV": 0.0, "states_at_fermi_level_per_eV_per_atom": 0.54, "unenhanced_sommerfeld_coefficient_mJ_per_K2_per_mol_of_atoms": 1.27, "density_g_per_cm3": 8.52, "volume_Å3_per_atom": 16.58, "magnetic_order": "none", "dimensions_of_bonding": 3, "is_polar": false, "nearest_neighbours_Å": {"Nb–Nb": 2.78, "Ti–Nb": 2.78, "Ti–Pd": 2.78}, "neighbours": {"Ti": "10 Nb (4 at 2.78 and 6 at 3.21 Å) and 4 Pd at 2.78 Å", "Nb1": "4 Nb at 2.78 Å, 4 Pd at 2.78 Å and 6 Ti at 3.21 Å", "Nb2": "4 Ti at 2.78 Å, 4 Nb at 2.78 Å and 6 Pd at 3.21 Å", "Pd": "4 Ti at 2.78 Å and 10 Nb (4 at 2.78 and 6 at 3.21 Å)"}, "lowest_mixture_of_other_formulas": [{"formula": "Nb15Pd", "space_group": "Pm-3m", "share_of_atoms": 0.533, "formation_energy_eV_per_atom": -0.062, "structure_is_from": "our own calculations"}, {"formula": "Ti2Pd", "space_group": "I4/mmm", "share_of_atoms": 0.237, "formation_energy_eV_per_atom": -0.453, "structure_is_from": "the Materials Project"}, {"formula": "Ti2Pd3", "space_group": "Cmcm", "share_of_atoms": 0.229, "formation_energy_eV_per_atom": -0.616, "structure_is_from": "the Materials Project"}], "energy_above_that_mixture_meV_per_atom": 112}, "structure": {"cell": {"a": 6.425}, "sites": [["Ti", "4a", 0, 0, 0], ["Nb", "4b", 0.5, 0.5, 0.5], ["Nb", "4c", 0.25, 0.25, 0.25], ["Pd", "4d", 0.75, 0.75, 0.75]], "relaxed_in": "r²SCAN", "before_relaxation": {"source": "a calculated one from the Open Quantum Materials Database", "space_group": "F-43m", "cell": {"a": 6.446}, "sites": [["Ti", "4a", 0, 0, 0], ["Nb", "4b", 0.5, 0.5, 0.5], ["Nb", "4c", 0.25, 0.25, 0.25], ["Pd", "4d", 0.75, 0.75, 0.75]]}}, "notes_on_the_results": {"notes": ["No lower state came from starting with parallel or opposed spins."]}, "run_times": {"relaxation_and_ground_state": ["The learned potential PET-MAD, first guess at the structure, which DFT may not use (4 atoms): 18 s on 4 vCPUs (AMD EPYC).", "r²SCAN single point, 7 runs: from 5 s (4 atoms, 8×8×8 k-mesh, light settings) to 22 s (8 atoms, 256 k-points, spin-polarised, light settings) on 4 vCPUs (Intel Xeon), summing to 81 s.", "r²SCAN relaxation, 2 runs (4 atoms): 10 s (8×8×8 k-mesh, 3 steps) and 21 s (15×15×15 k-mesh, 4 steps) on 4 vCPUs (Intel Xeon).", "r²SCAN single point with band energies (4 atoms, 9×9×9 k-mesh, bands at 132 k-points): 13 s on 4 vCPUs (Intel Xeon).", "Together these used 9.5 vCPU-minutes."]}}